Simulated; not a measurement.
{"material": "amorphous Zr₆₁Ti₃₉ oxide", "family": "optical oxide films and glasses", "design": {"base": "Zr", "second": "Ti", "second_percent": 39, "third": null, "third_percent": 0, "fourth": null, "fourth_percent": 0}, "nominal_atomic_percent": {"O": 66.67, "Ti": 13.0, "Zr": 20.33}, "method": "One cell of this glass, which learned potentials quenched from the melt and DFT then relaxed. One cell's values scatter about the glass's. Springs kept the hot anions from pairing. So fast a quench leaves more disorder than a real glass has, and the composition may really crystallise or unmix. VASP then calculated the cells in r²SCAN+rVV10 at one k-point, without spin. A cell counts as relaxed if no force is over 0.15 eV/Å. A learned potential proposes how the ions follow a strain or a field, and directions in which it slides are pinned. That can leave one cell's modulus a fifth too high. The moduli are Voigt's averages, an upper bound. Neighbours are counted within 1.32 times the cation's usual distance to its three nearest anions, and their means are over the cations. The mean bond length averages each kind of bond's median. The formation energy is from the elements' crystals and molecules, whose runs had their own cutoff and k-meshes, with no correction. The electrons' responses are plain r²SCAN's. The spectrum is of independent electrons on a finer mesh, with the empty bands raised by HSE06's shift. Tauc's line is fitted where α is 30,000 to 200,000 per cm, and no gap is given where it ends well below the cells' lowest transitions. The index is at 633 nm, from ε∞ in a finite field, with that spectrum's dispersion.", "check_against_measurements": {"summary": "Against measurements on dense films and bulk glasses of oxides and oxynitrides, this method's mean error, and its root-mean-square error in a change, were: density 1% low and 5% (45 cases); Young's modulus 18% low and 21% (29 cases); index 1% high and 3% (34 cases); dielectric constant κ 3% low and 37% (76 cases); Tauc gap 13% low and 23% (31 cases, and 1 with no value). Over amorphous materials of all sorts, they were 1% high and 2% for 50 bond lengths, and 1% high and 13% for 53 coordination numbers. No formation energy or thermal conductivity was compared.", "properties": {"density": {"bar": "met", "least_change_taken_as_resolved": "12%"}, "Young's modulus": {"bar": "missed, with an error in a change of 21% (23% among films), against a bar of 11% and 64% for predicting no change", "least_change_taken_as_resolved": "26%"}, "refractive index": {"bar": "missed, with an error in a change of 4.1% among films, against a bar of 3.5% and 19% for predicting no change", "least_change_taken_as_resolved": "7%"}, "dielectric constant κ": {"bar": "missed, with an error in a change of 37% (45% among films), against a bar of 15% and 90% for predicting no change", "least_change_taken_as_resolved": "57%"}, "Tauc gap": {"bar": "missed, with an error in a change of 23%, against a bar of 9% and 39% for predicting no change", "least_change_taken_as_resolved": "26%"}, "mean bond length": {"bar": "missed, with an error in a change of 2.7% among films, against a bar of 2% and 22% for predicting no change", "least_change_taken_as_resolved": "4%"}, "mean coordination number": {"bar": "missed, with an error in a change of 13% (15% among films), against a bar of 10% and 69% for predicting no change", "least_change_taken_as_resolved": "17%"}}}, "known_limit": "In the comparison with measurements, five of nine films with much La or Zr had a calculated κ of 1.6 to 1.8 times the measured one, though two of LaLuO₃ had a third too little. So a rise in κ that comes from adding either may not be real.", "atoms_in_the_cell": {"O": 68, "Ti": 13, "Zr": 21}, "density_g_per_cm3": 5.024, "youngs_modulus_gpa": 136.306, "mean_coordination": 6.324, "mean_bond_length_angstrom": 2.069, "formation_energy_ev_per_atom": -3.538, "bulk_modulus_gpa": 133.503, "shear_modulus_gpa": 51.249, "failures": [], "structure_from_the_learned_potential": {"cubic_cell_side_angstrom": 10.626, "positions_angstrom": {"O": [[5.886, 3.099, 2.072], [10.045, 0.937, 8.814], [7.86, 2.424, 5.628], [2.905, 9.086, 6.242], [3.382, 6.942, 0.102], [1.447, 6.752, 2.28], [4.743, 1.34, 7.839], [3.961, 9.263, 9.103], [8.507, 6.308, 9.723], [0.121, 8.931, 1.203], [10.374, 6.141, 4.76], [2.837, 2.167, 9.629], [7.684, 10.521, 7.038], [1.554, 4.298, 5.367], [1.591, 9.066, 9.797], [0.883, 1.444, 3.727], [2.854, 7.091, 8.057], [2.094, 0.199, 8.105], [2.866, 3.347, 7.299], [5.79, 4.091, 4.447], [3.636, 10.544, 3.875], [6.926, 6.014, 7.576], [6.658, 6.863, 4.492], [5.31, 5.618, 1.76], [6.186, 0.685, 2.354], [0.201, 4.638, 0.767], [6.542, 9.077, 3.214], [3.61, 2.739, 3.602], [5.333, 9.044, 5.742], [4.435, 7.892, 3.132], [10.224, 2.171, 1.031], [8.95, 8.193, 4.236], [1.226, 3.931, 2.834], [8.337, 2.223, 2.874], [4.525, 5.957, 6.154], [9.81, 10.598, 2.932], [8.453, 3.753, 0.036], [7.325, 2.147, 9.113], [8.018, 0.753, 0.475], [10.12, 10.27, 5.74], [8.126, 8.203, 1.404], [0.374, 6.877, 10.291], [1.378, 9.008, 3.939], [4.684, 0.53, 0.406], [5.376, 3.5, 10.044], [0.453, 8.489, 7.332], [8.887, 4.205, 8.038], [2.778, 9.355, 1.374], [5.557, 1.239, 5.432], [0.564, 5.311, 7.626], [6.384, 8.466, 8.729], [8.335, 5.621, 2.6], [8.116, 5.128, 5.587], [5.887, 3.746, 7.386], [10.463, 2.352, 6.44], [9.827, 3.539, 4.249], [3.384, 4.808, 9.069], [7.794, 0.226, 4.329], [1.927, 1.109, 1.119], [0.518, 3.159, 9.39], [3.441, 5.51, 3.717], [5.732, 6.088, 9.842], [3.352, 4.048, 1.192], [8.498, 8.112, 6.774], [2.029, 6.83, 5.383], [5.56, 8.484, 0.832], [2.327, 1.518, 5.829], [9.006, 8.832, 9.335]], "Ti": [[9.156, 1.964, 10.154], [6.179, 5.107, 5.986], [4.162, 2.979, 8.553], [1.628, 5.628, 3.716], [1.774, 7.737, 0.727], [5.002, 7.962, 9.823], [7.763, 7.461, 8.338], [2.012, 2.735, 4.381], [4.229, 5.262, 0.001], [9.547, 7.973, 0.201], [4.495, 4.228, 2.825], [2.196, 8.723, 8.028], [8.544, 6.344, 4.256]], "Zr": [[2.534, 5.397, 7.049], [9.572, 9.947, 7.679], [3.961, 7.627, 5.039], [1.304, 1.972, 7.775], [9.557, 1.403, 4.6], [9.94, 4.33, 6.162], [6.178, 1.828, 0.523], [1.145, 10.364, 2.536], [10.215, 5.056, 9.494], [6.738, 1.67, 7.14], [7.095, 4.501, 9.092], [8.021, 10.197, 2.256], [6.555, 2.168, 3.899], [4.637, 9.833, 2.348], [7.274, 9.13, 5.312], [6.402, 7.182, 2.318], [0.232, 8.247, 5.266], [2.867, 0.075, 10.154], [3.837, 0.231, 5.921], [9.549, 3.812, 2.238], [1.583, 3.068, 0.639]]}}, "structure_relaxed_by_dft": {"cubic_cell_side_angstrom": 10.622, "positions_angstrom": {"O": [[5.868, 3.116, 2.122], [10.064, 0.974, 8.82], [7.856, 2.434, 5.623], [2.862, 9.071, 6.231], [3.414, 6.962, 0.089], [1.48, 6.722, 2.227], [4.732, 1.356, 7.821], [3.984, 9.264, 9.086], [8.545, 6.262, 9.755], [0.146, 8.884, 1.209], [10.382, 6.132, 4.692], [2.874, 2.184, 9.624], [7.691, 10.524, 7.048], [1.534, 4.271, 5.328], [1.601, 9.121, 9.795], [0.883, 1.428, 3.717], [2.821, 7.087, 8.045], [2.15, 0.215, 8.068], [2.868, 3.363, 7.29], [5.783, 4.096, 4.488], [3.612, 10.512, 3.902], [6.937, 6.013, 7.607], [6.652, 6.85, 4.519], [5.303, 5.618, 1.779], [6.175, 0.689, 2.374], [0.042, 4.63, 0.732], [6.539, 9.07, 3.245], [3.623, 2.717, 3.584], [5.313, 9.028, 5.767], [4.437, 7.888, 3.117], [10.194, 2.165, 0.965], [8.932, 8.184, 4.278], [1.25, 3.919, 2.778], [8.308, 2.133, 2.849], [4.529, 5.982, 6.149], [9.815, 10.562, 2.932], [8.144, 3.553, 0.255], [7.319, 2.119, 9.085], [7.992, 0.66, 0.452], [10.133, 10.267, 5.752], [8.141, 8.195, 1.419], [0.44, 6.893, 10.245], [1.356, 8.958, 3.905], [4.702, 0.568, 0.415], [5.372, 3.512, 10.047], [0.447, 8.499, 7.354], [8.925, 4.174, 8.121], [2.786, 9.377, 1.374], [5.554, 1.199, 5.428], [0.561, 5.364, 7.511], [6.422, 8.48, 8.752], [8.256, 5.625, 2.595], [8.138, 5.154, 5.618], [5.913, 3.757, 7.397], [10.459, 2.34, 6.414], [9.785, 3.542, 4.182], [3.441, 4.84, 9.027], [7.798, 0.213, 4.354], [1.893, 1.129, 1.095], [0.673, 3.278, 9.334], [3.425, 5.5, 3.734], [5.778, 6.11, 9.877], [3.346, 4.078, 1.175], [8.504, 8.121, 6.817], [2.02, 6.81, 5.367], [5.574, 8.508, 0.849], [2.338, 1.541, 5.817], [9.043, 8.821, 9.366]], "Ti": [[9.068, 1.879, 10.165], [6.188, 5.136, 5.987], [4.172, 3.004, 8.55], [1.594, 5.601, 3.669], [1.796, 7.76, 0.712], [5.026, 7.988, 9.837], [7.779, 7.444, 8.37], [2.017, 2.721, 4.351], [4.25, 5.278, 10.611], [9.551, 7.929, 0.22], [4.468, 4.245, 2.823], [2.193, 8.73, 8.051], [8.541, 6.341, 4.249]], "Zr": [[2.566, 5.408, 6.998], [9.571, 9.953, 7.691], [3.935, 7.644, 5.014], [1.325, 1.987, 7.752], [9.557, 1.387, 4.583], [9.942, 4.295, 6.105], [6.216, 1.886, 0.562], [1.152, 10.354, 2.529], [10.322, 5.118, 9.386], [6.725, 1.673, 7.136], [7.111, 4.489, 9.129], [8.007, 10.193, 2.29], [6.529, 2.16, 3.925], [4.63, 9.85, 2.36], [7.257, 9.127, 5.342], [6.4, 7.182, 2.33], [0.249, 8.232, 5.284], [2.911, 0.121, 10.151], [3.817, 0.22, 5.979], [9.393, 3.793, 2.15], [1.555, 3.091, 0.651]]}}, "run_times": ["melt and quench on the learned potential PET-MAD-S 1.6, 6 runs (99 to 102 atoms): 6,773 to 9,189 s each on 4 vCPUs (AMD EPYC).", "r²SCAN+rVV10 relaxation in VASP, 6 runs (99 to 102 atoms): 371 to 1,358 s each on 16 vCPUs (AMD EPYC, Intel Xeon).", "r²SCAN response to a field in VASP, 4 runs (99 to 102 atoms): 1,044 to 1,435 s each on 16 vCPUs (Intel Xeon).", "r²SCAN+rVV10 force constants in VASP, 4 runs (99 to 102 atoms): 698 to 1,216 s each on 16 vCPUs (AMD EPYC, Intel Xeon).", "r²SCAN+rVV10 elastic constants in VASP, 6 runs (99 to 102 atoms): 829 to 1,401 s each on 16 vCPUs (AMD EPYC, Intel Xeon).", "HSE06 levels in VASP, 4 runs (99 to 102 atoms): 187 to 759 s each on 16 vCPUs (AMD EPYC, Intel Xeon).", "r²SCAN optical spectrum in VASP, 4 runs (99 to 102 atoms): 704 to 1,151 s each on 16 vCPUs (AMD EPYC, Intel Xeon)."]}